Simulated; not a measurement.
{"material": "amorphous As₄₀Se₆₀", "family": "selector and phase-change alloys", "design": {"base": "As", "second": "Se", "second_percent": 60, "third": null, "third_percent": 0, "fourth": null, "fourth_percent": 0}, "nominal_atomic_percent": {"As": 40.0, "Se": 60.0}, "method": "One cell of this glass, which learned potentials quenched from the melt and DFT then relaxed. One cell's values scatter about the glass's. The melts were cooled under a load, which was chosen to bring six trial glasses near their measured densities. So fast a quench leaves more disorder than a real glass has, and the composition may really crystallise or unmix. VASP then calculated the cells in r²SCAN+rVV10 at one k-point, without spin. A cell counts as relaxed if no force is over 0.15 eV/Å. A learned potential proposes how the ions follow a strain or a field, and directions in which it slides are pinned. That can leave one cell's modulus a fifth too high. The moduli are Voigt's averages, an upper bound. Neighbours are counted within 0.4 Å of the sum of their covalent radii but not across four-membered rings, and their means are over the atoms. The mean bond length averages each kind of bond's median. The formation energy is from the elements' crystals and molecules, whose runs had their own cutoff and k-meshes, with no correction. The electrons' responses are plain r²SCAN's. The spectrum is of independent electrons on a finer mesh, with the empty bands raised by HSE06's shift. Tauc's line is fitted where α is 100,000 to 400,000 per cm. The index is at 1550 nm, from that spectrum alone. The index leaves out the defects' absorption, below the Tauc gap or under 0.25 eV in r²SCAN. A nearly gapless cell's index can be a fifth from the others'.", "check_against_measurements": {"summary": "Against measurements on chalcogenide films and glasses, this method's mean error, and its root-mean-square error in a change, were: density 3% low and 4% (32 cases, and 1 with no value); Young's modulus 14% low and 20% (32 cases); index 7% high and 11% (18 cases); dielectric constant κ 4% high and 24% (8 cases, and 2 with no value); Tauc gap 22% low and 29% (27 cases). Over amorphous materials of all sorts, they were 1% high and 2% for 50 bond lengths, and 1% high and 13% for 53 coordination numbers. Between like materials the Tauc gap did no better than predicting no change. There were too few cases to judge dielectric constant κ. No formation energy or thermal conductivity was compared.", "properties": {"density": {"bar": "met", "least_change_taken_as_resolved": "10%"}, "Young's modulus": {"bar": "missed, with an error in a change of 20%, against a bar of 13% and 44% for predicting no change", "least_change_taken_as_resolved": "22%"}, "refractive index": {"bar": "missed, with an error in a change of 11%, against a bar of 3.5% and 22% for predicting no change", "least_change_taken_as_resolved": "13%"}, "mean bond length": {"bar": "missed, with an error in a change of 2.7% among films, against a bar of 2% and 22% for predicting no change", "least_change_taken_as_resolved": "4%"}, "mean coordination number": {"bar": "missed, with an error in a change of 13% (15% among films), against a bar of 10% and 69% for predicting no change", "least_change_taken_as_resolved": "17%"}}, "failed": {"Tauc gap, between like materials": "an error in a change of 29%, against a bar of 9% and 24% for predicting no change"}}, "atoms_in_the_cell": {"As": 40, "Se": 60}, "density_g_per_cm3": 4.487, "youngs_modulus_gpa": 14.786, "mean_coordination": 2.4, "mean_bond_length_angstrom": 2.426, "formation_energy_ev_per_atom": -0.036, "bulk_modulus_gpa": 13.965, "shear_modulus_gpa": 5.586, "failures": [], "structure_from_the_learned_potential": {"cubic_cell_side_angstrom": 14.145, "positions_angstrom": {"As": [[3.745, 9.433, 12.303], [1.018, 11.816, 6.397], [1.724, 6.23, 7.219], [4.381, 11.993, 1.467], [5.791, 7.264, 0.419], [3.079, 0.495, 6.273], [4.531, 4.319, 1.971], [9.713, 5.095, 11.858], [11.719, 13.288, 1.026], [5.21, 7.648, 6.642], [7.11, 2.635, 0.2], [13.565, 3.586, 6.264], [7.997, 10.971, 11.325], [9.241, 0.152, 4.344], [11.603, 7.518, 13.182], [11.757, 10.957, 6.166], [1.006, 0.084, 12.283], [7.684, 12.823, 8.224], [10.034, 8.441, 5.057], [13.163, 5.774, 1.311], [3.678, 2.624, 12.332], [7.678, 11.655, 2.78], [10.759, 2.211, 8.538], [3.1, 6.915, 10.528], [11.452, 0.596, 5.371], [13.829, 0.287, 8.487], [8.051, 6.607, 2.814], [3.754, 8.794, 3.832], [1.52, 2.442, 3.504], [1.437, 8.585, 4.563], [4.87, 12.282, 9.991], [7.73, 4.623, 6.723], [10.13, 6.467, 8.626], [4.138, 12.023, 4.032], [8.165, 2.356, 10.797], [7.201, 3.364, 4.622], [1.706, 3.156, 9.649], [11.023, 9.413, 9.969], [11.476, 11.647, 12.44], [8.437, 0.567, 0.82]], "Se": [[13.635, 0.455, 1.693], [4.265, 6.584, 4.615], [5.521, 3.827, 6.268], [6.337, 10.85, 8.654], [6.176, 10.438, 1.306], [7.804, 1.398, 5.832], [4.169, 0.28, 4.115], [9.898, 2.735, 12.447], [0.965, 6.446, 9.508], [7.647, 4.735, 10.629], [12.791, 8.785, 11.545], [9.778, 1.657, 2.561], [10.803, 14.042, 7.582], [1.319, 3.298, 12.026], [11.571, 14.044, 12.884], [6.003, 12.04, 12.142], [13.009, 5.51, 13.059], [8.097, 6.426, 0.419], [0.854, 14.083, 5.542], [2.446, 10.544, 1.07], [11.106, 3.584, 6.588], [6.757, 13.851, 2.271], [5.877, 0.115, 8.972], [12.732, 11.224, 0.309], [9.11, 12.826, 10.213], [5.019, 2.049, 1.286], [2.523, 3.022, 5.584], [1.9, 0.724, 9.246], [10.955, 4.781, 1.3], [2.121, 4.31, 2.029], [9.329, 10.968, 13.389], [4.631, 6.088, 8.272], [9.366, 10.544, 6.096], [4.104, 3.287, 10.035], [7.543, 6.994, 6.317], [9.112, 8.757, 2.853], [13.372, 3.19, 3.896], [11.403, 5.057, 10.116], [0.972, 10.911, 4.122], [6.485, 1.509, 12.306], [3.554, 9.225, 9.893], [1.805, 8.644, 6.956], [12.226, 9.305, 4.486], [5.834, 8.065, 12.314], [1.998, 7.817, 12.614], [12.132, 12.62, 4.438], [1.377, 13.857, 0.529], [11.856, 8.087, 8.112], [9.99, 5.222, 3.398], [6.392, 11.478, 4.793], [13.408, 12.371, 9.782], [12.736, 8.142, 1.103], [12.814, 2.085, 9.786], [3.284, 11.943, 6.988], [0.969, 11.977, 11.352], [3.421, 0.177, 12.256], [2.941, 8.295, 1.598], [4.557, 5.29, 13.925], [13.621, 5.978, 6.206], [9.132, 7.929, 10.302]]}}, "structure_relaxed_by_dft": {"cubic_cell_side_angstrom": 14.199, "positions_angstrom": {"As": [[3.744, 9.492, 12.347], [1.235, 11.909, 6.391], [1.49, 6.184, 7.377], [4.221, 11.927, 1.512], [5.868, 7.259, 0.336], [3.041, 0.816, 6.28], [4.603, 4.395, 1.882], [9.74, 5.282, 11.647], [11.775, 13.509, 1.21], [5.086, 7.678, 6.778], [7.112, 2.648, 0.115], [13.468, 3.514, 6.331], [8.18, 11.201, 11.408], [9.276, 0.191, 4.256], [11.615, 7.512, 13.318], [11.876, 10.843, 6.07], [1.043, 14.192, 12.419], [7.757, 12.957, 8.301], [9.993, 8.323, 4.97], [13.222, 5.442, 0.989], [3.683, 2.53, 12.412], [7.628, 11.732, 2.707], [10.662, 1.911, 8.311], [3.284, 6.886, 10.488], [11.59, 0.44, 5.138], [13.803, 0.089, 8.521], [8.1, 6.595, 2.703], [3.747, 8.769, 3.929], [1.54, 2.573, 3.481], [1.395, 8.519, 4.606], [4.986, 12.31, 10.082], [7.839, 4.801, 6.882], [10.479, 6.843, 8.378], [4.325, 12.262, 4.352], [7.991, 2.66, 10.648], [7.31, 3.459, 4.809], [1.621, 3.094, 9.785], [11.182, 9.637, 10.167], [11.572, 11.79, 12.725], [8.44, 0.595, 0.74]], "Se": [[13.775, 0.545, 1.819], [4.29, 6.584, 4.71], [5.697, 3.855, 6.535], [6.509, 10.922, 8.759], [5.945, 10.343, 1.569], [7.993, 1.433, 5.909], [4.406, 0.466, 4.315], [9.84, 2.904, 12.205], [1.023, 6.489, 9.724], [7.494, 5.032, 10.712], [12.807, 9.015, 11.928], [9.652, 1.79, 2.516], [10.917, 13.871, 7.324], [1.279, 3.193, 12.161], [11.737, 0.004, 13.092], [6.134, 12.154, 12.218], [12.83, 5.394, 12.802], [8.142, 6.383, 0.309], [0.934, 14.115, 5.421], [2.324, 10.54, 1.197], [11.065, 3.256, 6.315], [6.691, 13.893, 2.101], [5.897, 0.131, 9.036], [12.615, 11.315, 0.652], [9.216, 13.117, 10.278], [5.033, 2.101, 1.235], [2.597, 3.114, 5.586], [1.785, 0.66, 9.338], [10.897, 4.729, 1.142], [2.182, 4.408, 2.017], [9.324, 11.189, 13.549], [4.479, 6.014, 8.36], [9.506, 10.329, 6.25], [4.049, 3.104, 10.083], [7.451, 7.191, 6.535], [9.059, 8.807, 2.786], [13.488, 3.448, 3.907], [11.26, 5.004, 9.744], [0.977, 10.886, 4.21], [6.46, 1.608, 12.207], [3.641, 9.221, 9.933], [1.626, 8.575, 7.0], [12.249, 9.071, 4.504], [5.922, 8.197, 12.348], [2.105, 7.883, 12.79], [12.017, 12.425, 4.229], [1.395, 13.851, 0.652], [12.304, 8.436, 8.408], [10.11, 5.305, 3.283], [6.582, 11.602, 4.883], [13.329, 12.348, 10.04], [13.023, 7.845, 1.07], [12.69, 1.918, 9.639], [3.601, 11.826, 6.688], [1.005, 11.967, 11.395], [3.467, 0.046, 12.367], [2.955, 8.288, 1.623], [4.55, 5.335, 13.887], [13.327, 5.893, 6.684], [9.313, 8.102, 10.125]]}}, "run_times": ["melt and quench on a learned NEP in LAMMPS, and an anneal on PET-MAD-S 1.6, 6 runs (100 atoms): 1,158 to 1,281 s each on 4 vCPUs (AMD EPYC).", "r²SCAN+rVV10 relaxation in VASP, 6 runs (100 atoms): 591 to 2,623 s each on 16 vCPUs (AMD EPYC, Intel Xeon).", "r²SCAN response to a field in VASP, 3 runs (100 atoms): 1,380 to 2,401 s each on 16 vCPUs (AMD EPYC, Intel Xeon).", "r²SCAN+rVV10 force constants in VASP, 3 runs (100 atoms): 415 to 450 s each on 16 vCPUs (AMD EPYC, Intel Xeon).", "r²SCAN+rVV10 elastic constants in VASP, 6 runs (100 atoms): 533 to 1,051 s each on 16 vCPUs (AMD EPYC, Intel Xeon).", "HSE06 levels in VASP, 4 runs (100 atoms): 165 to 238 s each on 16 vCPUs (AMD EPYC, Intel Xeon).", "r²SCAN optical spectrum in VASP, 4 runs (100 atoms): 398 to 748 s each on 16 vCPUs (AMD EPYC, Intel Xeon).", "r²SCAN response to a field in VASP, with no result: 75 s on 16 vCPUs (AMD EPYC)."]}